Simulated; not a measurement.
{"material": "amorphous Zr₀.₈Si₀.₂O₁.₇₁N₀.₁₉ on GaN", "family": "amorphous insulators on GaN and silicon carbide", "design": {"channel": "GaN", "host": "Zr", "guest": "Si", "share": 0.2, "nitrogen": 0.1}, "what": "one cell of amorphous Zr₀.₈Si₀.₂O₁.₇₁N₀.₁₉", "formula": "Zr28N6O61Si7", "method": "Quenched from the melt with the learned potential PET-MAD, which also gave the vibrations, and relaxed with its cell in r²SCAN (our DFT code). The gap with vibrations is from one snapshot, so its difference from the gap at rest is noisy. A gap is at Γ. It passes over one filled level for every 20 anions, and up to as many empty ones that are spread over fewer than ten atoms. The optical permittivity is from r²SCAN in VASP.", "check_against_measurements": {"summary": "Barriers for holes were compared with 18 photoemission values from three groups, mostly of simple oxides on GaN. A change of insulator within one group's values was 0.63 eV off, against 1.03 eV for predicting no change, but among the metal oxides alone it was hardly better than predicting no change. Barriers for electrons failed the same check (1.6 eV off, no better than no change), and oxynitrides, the interface's own dipole and the other properties are unchecked.", "properties": {"barrier for holes": {"bar": "missed, with an error in a change of 0.63 eV, where 0.5 was allowed and predicting no change gives 1.03", "least_change_taken_as_resolved": "0.65 eV"}}, "failed": {"barrier for electrons": "an error in a change of 1.63 eV, against a bar of 0.50 and 1.60 for predicting no change"}}, "caveats": ["The hybrid's gaps of these glasses can miss those of real films by about 2 eV either way. Silica's is 9.9 eV against a measured 8.9 (Afanas'ev and Stesmans, 2000), and MgO's barriers on GaN are 2.3 eV for holes and 0.1 for electrons, against a measured 1.2 and 2.8 (Supardan and colleagues, 2019)."], "caution": "Some of these results are doubtful; see the notes after them.", "quench_ps": 13.8, "partly_crystallised": true, "density_g_cm3": 4.707, "optical_permittivity_zz": 4.336, "gap_ev": {"r2scan": 3.874, "hse06": 4.841, "dielectric_dependent_pbe0": 5.432, "dielectric_dependent_pbe0_with_vibrations": 5.206}, "cations": {"Si": {"anions_around": 4.0, "median_bond_angstrom": 1.657}, "Zr": {"anions_around": 6.321, "median_bond_angstrom": 2.147}}, "largest_force_left_ev_angstrom": 0.025, "structure_from_learned_potential": {"lattice_angstrom": [[11.194, 0.0, 0.0], [0.0, 11.194, 0.0], [0.0, 0.0, 11.194]], "sites_fractional": [["O", 0.6658, 0.8745, 0.9148], ["Zr", 0.0488, 0.3865, 0.4054], ["Zr", 0.3118, 0.0666, 0.1279], ["O", 0.0565, 0.0534, 0.5601], ["Si", 0.2451, 0.7697, 0.0401], ["O", 0.3555, 0.4823, 0.2704], ["O", 0.1035, 0.9636, 0.7814], ["Si", 0.5826, 0.76, 0.2078], ["O", 0.1261, 0.4513, 0.5625], ["O", 0.711, 0.6612, 0.7111], ["Zr", 0.9853, 0.7287, 0.0405], ["O", 0.4809, 0.6206, 0.743], ["O", 0.67, 0.1157, 0.9038], ["O", 0.8694, 0.9603, 0.8509], ["Zr", 0.4072, 0.7723, 0.6505], ["Zr", 0.442, 0.3774, 0.1248], ["O", 0.6453, 0.1189, 0.1202], ["N", 0.1561, 0.6725, 0.1132], ["Zr", 0.3636, 0.1902, 0.3785], ["O", 0.5173, 0.7214, 0.5125], ["O", 0.9084, 0.3687, 0.7386], ["Zr", 0.5851, 0.99, 0.7583], ["O", 0.5135, 0.2809, 0.989], ["O", 0.7989, 0.9831, 0.2081], ["N", 0.5861, 0.4979, 0.4081], ["O", 0.3264, 0.8777, 0.0972], ["O", 0.9884, 0.1515, 0.8026], ["O", 0.309, 0.4648, 0.0377], ["O", 0.9804, 0.7205, 0.8413], ["O", 0.6056, 0.4506, 0.1648], ["Zr", 0.7671, 0.9925, 0.0318], ["Zr", 0.2031, 0.0503, 0.6523], ["Zr", 0.4406, 0.602, 0.3907], ["N", 0.0829, 0.6947, 0.5661], ["O", 0.3094, 0.6178, 0.5224], ["O", 0.8149, 0.6699, 0.9716], ["O", 0.2471, 0.0509, 0.3053], ["Zr", 0.0802, 0.1023, 0.3734], ["O", 0.005, 0.8804, 0.4052], ["Zr", 0.85, 0.8413, 0.3068], ["O", 0.4896, 0.14, 0.7466], ["O", 0.68, 0.2968, 0.471], ["O", 0.2155, 0.2204, 0.7431], ["O", 0.1411, 0.5543, 0.3675], ["O", 0.3264, 0.1289, 0.5517], ["Zr", 0.0386, 0.0191, 0.9423], ["Si", 0.5633, 0.1495, 0.0038], ["O", 0.9962, 0.1644, 0.2397], ["O", 0.7828, 0.3526, 0.9891], ["Zr", 0.901, 0.0307, 0.6803], ["Zr", 0.7359, 0.4283, 0.3108], ["O", 0.8407, 0.4738, 0.1688], ["Zr", 0.9214, 0.3009, 0.1246], ["Zr", 0.1184, 0.7805, 0.7393], ["N", 0.7409, 0.9736, 0.4311], ["Zr", 0.8292, 0.2367, 0.8599], ["O", 0.173, 0.094, 0.0301], ["O", 0.5941, 0.6835, 0.0814], ["Zr", 0.8101, 0.7773, 0.811], ["Zr", 0.7154, 0.5254, 0.0333], ["O", 0.6245, 0.4417, 0.6463], ["N", 0.78, 0.1679, 0.684], ["O", 0.2681, 0.6889, 0.7573], ["O", 0.9605, 0.238, 0.4855], ["Zr", 0.6705, 0.8357, 0.5172], ["Zr", 0.3266, 0.5452, 0.8592], ["O", 0.4602, 0.0442, 0.998], ["O", 0.3597, 0.7012, 0.9749], ["Si", 0.6123, 0.5572, 0.742], ["O", 0.8874, 0.1335, 0.0133], ["Zr", 0.3868, 0.2611, 0.6839], ["Si", 0.5777, 0.3942, 0.5132], ["O", 0.1604, 0.492, 0.8334], ["Si", 0.9753, 0.7861, 0.5172], ["Zr", 0.1971, 0.5144, 0.1871], ["Zr", 0.689, 0.1022, 0.3113], ["O", 0.8415, 0.7425, 0.4763], ["O", 0.6822, 0.7524, 0.3116], ["O", 0.6331, 0.5089, 0.8756], ["O", 0.4551, 0.7233, 0.2652], ["Zr", 0.0812, 0.3421, 0.8014], ["O", 0.2598, 0.8811, 0.6303], ["O", 0.7805, 0.2615, 0.2589], ["Zr", 0.8322, 0.31, 0.5799], ["O", 0.9103, 0.7177, 0.1984], ["N", 0.3748, 0.2263, 0.195], ["O", 0.4468, 0.329, 0.5183], ["O", 0.0631, 0.3957, 0.2133], ["Si", 0.167, 0.5842, 0.5116], ["O", 0.9426, 0.9029, 0.0496], ["O", 0.8745, 0.4451, 0.4333], ["O", 0.4575, 0.8687, 0.814], ["O", 0.521, 0.1135, 0.361], ["O", 0.5779, 0.8928, 0.1475], ["O", 0.3938, 0.4032, 0.7833], ["O", 0.1461, 0.8332, 0.9527], ["Zr", 0.493, 0.8351, 0.9921], ["O", 0.7359, 0.9058, 0.6814], ["O", 0.5232, 0.9206, 0.6051], ["O", 0.0148, 0.3228, 0.9625], ["O", 0.9494, 0.8488, 0.6481], ["O", 0.178, 0.2541, 0.3969]]}, "structure_after_r2scan": {"lattice_angstrom": [[11.169, -0.142, 0.266], [-0.142, 10.493, -0.038], [0.266, -0.038, 11.481]], "sites_fractional": [["O", 0.6595, 0.8861, 0.9055], ["Zr", 0.0048, 0.3015, 0.3625], ["Zr", 0.3156, 0.0822, 0.1304], ["O", 0.0625, 0.0271, 0.5371], ["Si", 0.2295, 0.7727, 0.0587], ["O", 0.3591, 0.5182, 0.2716], ["O", 0.116, 0.9575, 0.803], ["Si", 0.5929, 0.7385, 0.1873], ["O", 0.1454, 0.4185, 0.6027], ["O", 0.7185, 0.6848, 0.701], ["Zr", 0.9686, 0.7006, 0.0436], ["O", 0.4951, 0.6548, 0.7722], ["O", 0.6743, 0.1309, 0.9229], ["O", 0.8821, 0.0152, 0.8271], ["Zr", 0.4032, 0.7968, 0.6795], ["Zr", 0.4589, 0.4071, 0.1523], ["O", 0.6479, 0.1502, 0.1393], ["N", 0.1492, 0.6501, 0.1203], ["Zr", 0.3702, 0.1761, 0.3884], ["O", 0.5123, 0.7206, 0.5422], ["O", 0.9022, 0.3831, 0.7371], ["Zr", 0.6006, 0.0312, 0.7651], ["O", 0.5324, 0.3215, 0.0036], ["O", 0.7709, 0.9813, 0.2272], ["N", 0.5973, 0.5124, 0.3913], ["O", 0.3276, 0.8799, 0.1058], ["O", 0.0086, 0.1687, 0.7033], ["O", 0.319, 0.4574, 0.0527], ["O", 0.9878, 0.7258, 0.8443], ["O", 0.6438, 0.4445, 0.1688], ["Zr", 0.7452, 0.9921, 0.0527], ["Zr", 0.1726, 0.0672, 0.6647], ["Zr", 0.4423, 0.6176, 0.4039], ["N", 0.0611, 0.6527, 0.5659], ["O", 0.2889, 0.6004, 0.502], ["O", 0.7992, 0.6684, 0.9595], ["O", 0.2832, 0.0234, 0.3026], ["Zr", 0.1073, 0.0254, 0.3686], ["O", 0.0088, 0.8422, 0.4056], ["Zr", 0.8437, 0.8434, 0.3178], ["O", 0.5003, 0.1793, 0.7503], ["O", 0.6746, 0.2884, 0.4685], ["O", 0.227, 0.2243, 0.7599], ["O", 0.1212, 0.481, 0.3795], ["O", 0.3182, 0.1327, 0.5608], ["Zr", 0.0359, 0.0187, 0.9564], ["Si", 0.5743, 0.1801, 0.0246], ["O", 0.9823, 0.1071, 0.2945], ["O", 0.8021, 0.3502, 0.9702], ["Zr", 0.8812, 0.0495, 0.6133], ["Zr", 0.7654, 0.4893, 0.2936], ["O", 0.876, 0.5169, 0.1271], ["Zr", 0.9241, 0.3086, 0.0897], ["Zr", 0.1136, 0.7659, 0.7183], ["N", 0.7618, 0.9748, 0.457], ["Zr", 0.846, 0.212, 0.842], ["O", 0.1632, 0.0962, 0.0598], ["O", 0.5562, 0.6503, 0.0731], ["Zr", 0.8249, 0.8114, 0.8229], ["Zr", 0.709, 0.5104, 0.0049], ["O", 0.6242, 0.4615, 0.6246], ["N", 0.7531, 0.1796, 0.6883], ["O", 0.2602, 0.68, 0.7586], ["O", 0.9037, 0.2125, 0.4987], ["Zr", 0.6733, 0.8261, 0.5576], ["Zr", 0.3049, 0.5382, 0.8827], ["O", 0.4671, 0.0679, 0.0154], ["O", 0.335, 0.7136, 0.9679], ["Si", 0.615, 0.575, 0.7359], ["O", 0.8868, 0.1206, 0.0475], ["Zr", 0.3854, 0.2762, 0.6757], ["Si", 0.5812, 0.4023, 0.4941], ["O", 0.1373, 0.4845, 0.8735], ["Si", 0.9615, 0.7528, 0.5183], ["Zr", 0.1966, 0.4939, 0.1986], ["Zr", 0.7079, 0.1238, 0.3408], ["O", 0.8254, 0.7179, 0.4699], ["O", 0.7188, 0.7022, 0.2469], ["O", 0.6464, 0.4942, 0.8466], ["O", 0.4894, 0.7491, 0.2885], ["Zr", 0.0837, 0.3503, 0.7618], ["O", 0.2511, 0.883, 0.632], ["O", 0.8305, 0.2949, 0.2552], ["Zr", 0.8103, 0.3411, 0.5925], ["O", 0.9492, 0.7876, 0.1905], ["N", 0.3796, 0.2469, 0.2166], ["O", 0.4442, 0.3433, 0.5048], ["O", 0.0684, 0.3526, 0.1863], ["Si", 0.1539, 0.5373, 0.5107], ["O", 0.8911, 0.882, 0.9979], ["O", 0.8743, 0.4451, 0.4293], ["O", 0.443, 0.9083, 0.826], ["O", 0.535, 0.1078, 0.3688], ["O", 0.5966, 0.8768, 0.1223], ["O", 0.3849, 0.4326, 0.7672], ["O", 0.1183, 0.8462, 0.0055], ["Zr", 0.483, 0.8384, 0.981], ["O", 0.7421, 0.9242, 0.6907], ["O", 0.5346, 0.9379, 0.6231], ["O", 0.0149, 0.2499, 0.9189], ["O", 0.9414, 0.8415, 0.6388], ["O", 0.1624, 0.2153, 0.3965]]}, "notes_on_the_results": {"known_limit": "Against 12 measured cases on GaN and SiC, ten of this method's conduction edges were within about 0.8 eV, as often high as low. MgO's was about 3 eV too low, and that of an oxide of Al and Ti 1.5 eV too high. So a change in the barrier for electrons between insulators was no better than predicting none. "}, "run_times": ["r²SCAN and HSE06 on the channel's crystal in our DFT code (4 atoms): 11 s on 16 vCPUs (Intel Xeon).", "melt, quench and vibrations of the glass with PET-MAD, 6 runs (102 atoms): 1,343 to 1,429 s each on 4 vCPUs (AMD EPYC).", "r²SCAN relaxation of the glass in our DFT code, 6 runs (102 atoms): 193 to 798 s each on 16 vCPUs (AMD EPYC, Intel Xeon).", "levels of the glass in our DFT code, once with HSE06 and twice with dielectric-dependent PBE0, 6 runs (102 atoms): 221 to 523 s each on 16 vCPUs (AMD EPYC, Intel Xeon).", "melt and quench of the insulator on the channel with PET-MAD, 10 runs (287 atoms): 958 to 1,944 s each on 16 vCPUs (AMD EPYC).", "r²SCAN relaxation of the stack in our DFT code, 10 runs (377 atoms): 375 to 683 s each on 16 vCPUs (AMD EPYC)."]}